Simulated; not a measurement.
{"formula": "Rh2O3", "space_group": "Pbcn", "property": "Seebeck coefficient against doping and temperature", "of": {"carriers": "holes"}, "method": {"name": "Boltzmann equation at a constant relaxation time, on HSE06's bands with spin–orbit coupling, as our own script fitted them to its levels and r²SCAN's", "program": "The DFT code and BoltzTraP2 26.3.1", "known_error": "In our tests on 16 doped crystals with gaps under 1 eV in r²SCAN, it missed 66 measured coefficients by 20 μV/K in the median, and nine in ten by under 70."}, "notes": ["BoltzTraP2 interpolated the bands from 165 k-points that symmetry leaves distinct, and misses further points near the edges by about 2 meV.", "Each mass is that of one parabolic band with as many holes and the same conductivity or Seebeck coefficient.", "The values without an axis are for grains of all orientations side by side.", "While one sign of carrier conducts, the coefficient depends on how the relaxation time changes with energy, and not on its length. The second set of values has scattering in proportion to the density of states, which in doped crystals missed measurements by more, nearly always falling short, and sometimes had the wrong sign.", "Doping only moves the Fermi level in the static crystal's bands, which is crude at 10²¹ per cm³. Phonon drag and polarons are left out, and whether the crystal can be so doped or so heated isn't calculated.", "The remaining notes are on the crystal's structure and ground state.", "The measured crystal that matches it was made under high pressure, and may be only metastable at normal pressure."], "caution": "Some of these results are doubtful; see the notes after them.", "structure": {"cell": {"a": 7.265, "b": 5.183, "c": 5.389}, "sites": [["Rh", "8d", 0.1063, 0.2497, 0.0308], ["O", "4c", 0, 0.5511, 0.25], ["O", "8d", 0.1512, 0.1062, 0.3872]], "relaxed_in": "r²SCAN", "starting_structure": "a measured one from the Crystallography Open Database"}, "values": {"net_doping_per_cm3": [1e+18, 1e+19, 1e+20, 1e+21], "seebeck_coefficient_microvolt_per_K": {"300 K": [747, 549, 352, 167], "600 K": [820, 622, 423, 227], "900 K": [858, 660, 461, 264]}, "seebeck_coefficient_with_scattering_by_density_of_states_microvolt_per_K": {"300 K": [679, 481, 286, 116], "600 K": [778, 579, 382, 191], "900 K": [826, 628, 430, 234]}, "seebeck_coefficient_by_axis_microvolt_per_K": {"a": {"300 K": [737, 539, 341, 148], "600 K": [796, 597, 399, 201], "900 K": [843, 645, 447, 251]}, "b": {"300 K": [734, 536, 339, 155], "600 K": [819, 620, 422, 229], "900 K": [868, 669, 471, 275]}, "c": {"300 K": [756, 558, 362, 177], "600 K": [826, 627, 429, 232], "900 K": [856, 658, 459, 261]}}, "conductivity_over_relaxation_time_1e18_per_ohm_m_s": {"300 K": [0.0098, 0.098, 0.97, 8.8], "600 K": [0.007, 0.07, 0.7, 6.6], "900 K": [0.0055, 0.055, 0.54, 5.2]}, "conductivity_over_relaxation_time_by_axis_1e18_per_ohm_m_s": {"a": {"300 K": [0.0045, 0.045, 0.44, 3.9], "600 K": [0.0027, 0.027, 0.27, 2.5], "900 K": [0.0019, 0.019, 0.19, 1.8]}, "b": {"300 K": [0.0087, 0.087, 0.86, 7.3], "600 K": [0.0058, 0.058, 0.58, 5.4], "900 K": [0.0046, 0.046, 0.46, 4.4]}, "c": {"300 K": [0.016, 0.16, 1.6, 15], "600 K": [0.013, 0.13, 1.2, 12], "900 K": [0.0099, 0.098, 0.98, 9.4]}}, "fermi_level_below_the_valence_band_top_eV": {"300 K": [-0.16, -0.1, -0.04, 0.03], "600 K": [-0.39, -0.27, -0.15, -0.02], "900 K": [-0.63, -0.45, -0.27, -0.08]}, "conductivity_mass_in_electron_masses": {"300 K": [2.9, 2.9, 2.9, 3.2], "600 K": [4.0, 4.0, 4.0, 4.3], "900 K": [5.2, 5.2, 5.2, 5.4]}, "seebeck_mass_in_electron_masses": {"300 K": [7.1, 7.1, 7.1, 7.1], "600 K": [6.3, 6.3, 6.2, 6.1], "900 K": [5.6, 5.6, 5.6, 5.5]}, "highest_power_factor_over_relaxation_time_1e10_W_per_m_K2_s": {"300 K": 24, "600 K": 34, "900 K": 36}, "doping_at_that_power_factor_per_cm3": {"300 K": 1e+21, "600 K": 1e+21, "900 K": 1e+21}, "seebeck_coefficient_at_that_power_factor_microvolt_per_K": {"300 K": 167, "600 K": 227, "900 K": 264}, "gap_of_these_bands_eV": 2.53}, "ground_state": {"method": "r²SCAN", "program": "dft", "energy_above_hull_meV_per_atom": 0, "magnetic_order": "none"}, "notes_on_the_results": {"notes": ["The bands are r²SCAN's, corrected by a fit to HSE06's own levels at 52 k-points. Near the edges the fit misses a point that is left out of it by about 14 meV, on average.", "The bands have a gap of 2.53 eV, against a gap of 0.99 eV in r²SCAN with spin–orbit coupling.", "Within 0.3 eV of their top, the valence bands have maxima at a point near k = (0.5, 0.5, 0.25) (2 valleys), at a point near k = (0, 0.18, 0) (2 valleys), at Γ (one valley, 0.05 eV lower), at a point near k = (0.5, 0.5, 0.25) (2 valleys, 0.14 eV lower) and further off at other points. Here k is in the reciprocal axes of the conventional cell. Near the valence band's top the fit misses one of HSE06's own levels by 34 meV, so a valley there may be only the fit's, and the holes' masses and coefficients may be well off. Valleys with a barrier of under 15 meV between them count as one.", "The highest power factor is sought among the dopings of 10¹⁷ to 10²¹ per cm³ that give the coefficient the carriers' own sign, and leave the Fermi level within 0.5 eV of the gap. At 300, 600 and 900 K it is still rising at one of those limits.", "The remaining notes are on the crystal's structure and ground state.", "In our tests on compounds of Rh, Ir, Pd, Pt or Au with oxygen or a halogen, so narrow a gap in r²SCAN was typically 45 to 65% narrower than HSE06's, which may itself be too wide."]}, "run_times": {"this_property": ["r²SCAN+SOC single point with band energies, 6 runs (20 atoms, 96 k-points): from 20 s (bands at 10 k-points) to 45 s (bands at 59 k-points) on 16 vCPUs (AMD EPYC), summing to 3.1 min.", "Gaussian-process model of a hybrid's correction to the bands, 4 runs: 1 to 3 s each on 4 vCPUs (Intel Xeon), summing to 8 s.", "HSE06+SOC single point with band energies, 6 runs (20 atoms, 24 k-points, light settings): from 94 s (bands at 6 k-points) to 2.0 min (bands at 9 k-points) on 32 vCPUs (AMD EPYC), summing to 11 min.", "BoltzTraP2, band interpolation and Boltzmann transport (20 atoms, 21 bands, 165 irreducible k-points): 7 s on 4 vCPUs (Intel Xeon).", "BoltzTraP2, band interpolation and search for valleys (20 atoms, 21 bands, 165 irreducible k-points): 2 s on 4 vCPUs (Intel Xeon).", "Together these used 6.6 vCPU-hours."]}}